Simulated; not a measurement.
{"formula": "PdPt6Al", "space_group": "P4/mmm", "property": "relaxed structure and formation energy", "method": {"name": "r²SCAN", "program": "our DFT code", "known_error": "On alloys and other crystals with few anions or none in our tests, it missed measured formation enthalpies by 0.05 eV per atom and volumes by 1.5% on average. Its competing phases and elements may have used any of our builds. Put on one zero, their energies agreed within 0.13 meV per atom in nine of ten, but about one magnetic run in fifty ended in another state."}, "notes": ["A learned potential took the relaxation's first steps, and DFT finished it. No distortion of lower symmetry was looked for, except any that an order of spins or orbitals brings, so the crystal may be unstable against one.", "The values with spin–orbit coupling rest on a further run, with no atom moved. All the others leave it out. In our tests on six compounds, our DFT code and VASP differed by 0.01 eV per atom on average in the coupling's effect on the formation energy.", "The hull is built from a list of measured and predicted phases of these elements, in the same method. Most of those were relaxed by a learned potential and then loosely by DFT, which in a few left the potential's cell as it was.", "In our tests the cohesive energies of 22 transition metals missed by 0.4 eV per atom on average, and a compound carries its elements' errors in proportion.", "The states at the Fermi level are averaged over about 0.1 eV.", "A label such as Pt1 counts that element's sites, in the structure's order.", "The formation energy is relative to fcc Pd (ferromagnetic in r²SCAN, unlike the real metal; the moments lower that metal by about 10 meV per Pd atom), fcc Pt and fcc Al.", "Our list of phases has no other structure of this formula, so none was compared."], "values": {"formation_energy_eV_per_atom": -0.38, "energy_above_hull_meV_per_atom": 7, "cohesive_energy_eV_per_atom": 5.6, "band_gap_eV": 0.0, "states_at_fermi_level_per_eV_per_atom": 0.89, "unenhanced_sommerfeld_coefficient_mJ_per_K2_per_mol_of_atoms": 2.09, "density_g_per_cm3": 18.11, "volume_Å3_per_atom": 14.94, "magnetic_order": "none", "formation_energy_with_spin_orbit_eV_per_atom": -0.363, "band_gap_with_spin_orbit_eV": 0.0, "states_at_fermi_level_with_spin_orbit_per_eV_per_atom": 0.89, "dimensions_of_bonding": 3, "is_polar": false, "nearest_neighbours_Å": {"Pt–Al": 2.72, "Pt–Pt": 2.72, "Pd–Pt": 2.77}, "neighbours": {"Pd": "12 Pt (4 at 2.77 and 8 at 2.81 Å) [cuboctahedron]", "Pt1": "4 Pd at 2.77 Å and 8 Pt at 2.81 Å [cuboctahedron]", "Pt2": "8 Pt at 2.72 Å and 4 Al at 2.77 Å [cuboctahedron]", "Pt3": "8 Pt (2 at 2.72, 4 at 2.77 and 2 at 2.81 Å), 2 Al at 2.72 Å and 2 Pd at 2.81 Å [cuboctahedron]", "Al": "12 Pt (8 at 2.72 and 4 at 2.77 Å) [cuboctahedron]"}, "shortest_distances_of_other_pairs_Å": {"Pd–Al": 3.9, "Pd–Pd": 3.91, "Al–Al": 3.91}, "lowest_mixture_of_other_formulas": [{"formula": "Pd2Pt5Al", "space_group": "I4/mmm", "share_of_atoms": 0.5, "formation_energy_eV_per_atom": -0.395, "structure_is_by_analogy": true}, {"formula": "Pt8Al", "space_group": "I4/mmm", "share_of_atoms": 0.45, "formation_energy_eV_per_atom": -0.34, "structure_is_from": "OQMD"}, {"formula": "Pt3Al", "space_group": "P4/mbm", "share_of_atoms": 0.05, "formation_energy_eV_per_atom": -0.736, "structure_is_from": "the Materials Project"}], "energy_above_that_mixture_meV_per_atom": 7}, "structure": {"cell": {"a": 3.915, "c": 7.802}, "sites": [["Pd", "1a", 0, 0, 0], ["Pt", "1c", 0.5, 0.5, 0], ["Pt", "1d", 0.5, 0.5, 0.5], ["Pt", "4i", 0, 0.5, 0.2576], ["Al", "1b", 0, 0, 0.5]], "relaxed_in": "r²SCAN", "before_relaxation": {"source": "a calculated one from the Alexandria database", "space_group": "P4/mmm", "cell": {"a": 3.93, "c": 7.929}, "sites": [["Pd", "1a", 0, 0, 0], ["Pt", "1c", 0.5, 0.5, 0], ["Pt", "1d", 0.5, 0.5, 0.5], ["Pt", "4i", 0, 0.5, 0.2575], ["Al", "1b", 0, 0, 0.5]]}}, "notes_on_the_results": {"notes": ["The relaxed crystal is itself among the listed phases, one from Alexandria.", "No lower state came from starting with parallel or opposed spins."]}, "run_times": {"relaxation_and_ground_state": ["The learned potential PET-MAD, first guess at the structure, which DFT may not use (8 atoms): 14 s on 4 vCPUs (AMD EPYC).", "Our DFT code, r²SCAN single point, 11 runs (8 atoms): from 7 s (294 k-points, light settings) to 17 s (294 k-points, spin-polarised, light settings) on 4 vCPUs (AMD EPYC), summing to 2.2 min.", "Our DFT code, r²SCAN relaxation (8 atoms, 294 k-points, 6 steps): 14 s on 4 vCPUs (AMD EPYC).", "Our DFT code, r²SCAN relaxation (8 atoms, 810 k-points, 4 steps): 9 s on 16 vCPUs (AMD EPYC).", "Our DFT code, r²SCAN single point with band energies (8 atoms, 384 k-points, bands at 186 k-points): 15 s on 4 vCPUs (AMD EPYC).", "Our DFT code, r²SCAN single point with density of states (8 atoms, 144 k-points, 1,152-point k-mesh for the density of states): 18 s on 4 vCPUs (AMD EPYC).", "Our DFT code, r²SCAN+SOC single point with density of states (8 atoms, 144 k-points, 1,152-point k-mesh for the density of states): 16 s on 16 vCPUs (AMD EPYC).", "Together these used 20 vCPU-minutes."]}}